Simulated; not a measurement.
{"formula": "Rb6HgSe4", "space_group": "P6_3mc", "property": "spin–orbit splittings at the band edges", "method": {"name": "r²SCAN with spin–orbit coupling", "program": "dft", "known_error": "In our tests on 11 semiconductors with no atom heavier than tellurium, r²SCAN's split-off energies were typically 5% under the measured ones (in Carrier and Wei, arXiv:cond-mat/0403409), while its gaps are usually too narrow, and its spin splittings have had only one test against measurement (Sakano et al., arXiv:1205.3005)."}, "notes": ["The bands, and so the gap, were made self-consistent with spin–orbit coupling, with no atom moved.", "Coordinates of k are in the reciprocal axes of the conventional cell.", "The remaining notes are on the crystal's structure and ground state.", "The gap in r²SCAN+rVV10 is typically 20 to 30% too narrow, by our tests."], "caution": "Some of these results are doubtful; see the notes after them.", "structure": {"cell": {"a": 10.73, "c": 8.102}, "sites": [["Rb", "6c", 0.1494, 0.8506, 0], ["Rb", "6c", 0.4756, 0.5244, 0.3185], ["Hg", "2b", "1/3", "2/3", 0.6949], ["Se", "2b", "1/3", "2/3", 0.0345], ["Se", "6c", 0.1931, 0.8069, 0.595]], "relaxed_in": "r²SCAN+rVV10", "starting_structure": "a calculated one from the Materials Project"}, "values": {"r²SCAN_gap_without_the_coupling_eV": 1.74, "r²SCAN_gap_with_the_coupling_eV": 1.66, "valence_top_at": "near k = (0.08, 0, 0)", "conduction_bottom_at": "Γ", "valence_spin_splitting_meV": 16, "valence_spin_splitting_coefficient_α_eV_Å": 0.18, "conduction_spin_splitting_meV": 0, "conduction_spin_splitting_coefficient_α_eV_Å": "under 0.05"}, "ground_state": {"method": "r²SCAN+rVV10", "program": "dft", "energy_above_hull_meV_per_atom": 0, "magnetic_order": "none"}, "notes_on_the_results": {"notes": ["Without the coupling, the valence edge at Γ has three levels within 144 meV. With it, the second pair of levels there lies 126 meV lower than the first, and the third 241 meV lower. The closest fit to one threefold level has a split-off energy of 145 meV. That doesn't count as a value, since without the coupling another level lies only 98 meV beyond them, and may be among those pairs.", "Without the coupling, the conduction edge isn't a threefold level that lies clear of the other bands, so it gets no split-off energy.", "Spins at the valence edge: the band's two branches lie 16 meV apart. The edge lies 0.056 Å⁻¹ from Γ, where time reversal makes them meet, and 5.1 meV higher than the band there. Near Γ they part by 2αk, with a linear coefficient α of 0.18 eV Å across [0 0 1] and next to nothing along it. The spins circle round the point at right angles to k, in Rashba's pattern. Their component along any one axis makes up at most 50% of their squared length, with each direction of k weighted by its splitting squared. Rashba's pattern makes up 100% of the spins' squared length, with the same weights.", "Spins at the conduction edge: the band's two branches lie within 1 meV of each other. Near Γ they have no splitting that is linear in k, or one with a coefficient under 0.05 eV Å. The fit gives about 0.015, which is too small to be resolved here."]}, "run_times": {"this_property": ["r²SCAN single point, 2 runs (22 atoms): 25 s (3×3×3 k-mesh) and 43 s (80 k-points) on 4 vCPUs (AMD EPYC).", "r²SCAN single point with band energies (22 atoms, 3×3×3 k-mesh, bands at 28 k-points): 24 s on 16 vCPUs (AMD EPYC).", "r²SCAN single point with band energies (22 atoms, 3×3×3 k-mesh, bands at 4 k-points): 32 s on 4 vCPUs (AMD EPYC).", "r²SCAN+SOC single point with band energies (22 atoms, 3×3×3 k-mesh, with a search for the band edges over many further k-points): 92 s on 16 vCPUs (AMD EPYC).", "Together these used 38 vCPU-minutes."]}}